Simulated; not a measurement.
{"formula": "BaPd4In2Sn", "space_group": "R-3m", "property": "Mössbauer parameters", "of": {"nucleus": "119Sn"}, "method": {"name": "r²SCAN", "program": "dft", "known_error": "In our tests its isomer shifts missed 27 measured ones by 0.12 mm/s on average, and its splittings were typically a quarter off, and too large for tin(II)."}, "notes": ["The parameters are for atoms at rest. Velocities are for the γ ray of 23.87 keV. The splitting has the sign of eQVzz, for the excited level's tabulated quadrupole moment Q of −132 mb (Stone, IAEA, INDC(NDS)-0833, 2021).", "The isomer shift is against CaSnO₃ or SnO₂, from the density at the nucleus by a straight line that is fitted to the measured shifts of 27 sites. How well it ranks similar crystals hasn't been tested.", "Spin–orbit coupling is left out, which can move the gradients at and beside In and Sn. In our tests it moved some heavy elements' by next to nothing, and Bi's in Bi₂Se₃ by over half."], "structure": {"cell": {"a": 4.579, "c": 29.153}, "sites": [["Ba", "3a", 0, 0, 0], ["Pd", "6c", 0, 0, 0.1387], ["Pd", "6c", 0, 0, 0.4095], ["In", "6c", 0, 0, 0.2404], ["Sn", "3b", 0, 0, 0.5]], "relaxed_in": "r²SCAN", "starting_structure": "a calculated one from the Alexandria database"}, "values": {"sites": {"Sn": {"isomer_shift_mm_per_s": 1.6, "quadrupole_splitting_mm_per_s": -0.17, "Vzz_1e21_V_per_m2": 2.08, "asymmetry": 0, "Vzz_axis": "along c (towards a neighbouring Pd)"}}}, "ground_state": {"method": "r²SCAN", "program": "dft", "energy_above_hull_meV_per_atom": 117, "magnetic_order": "none"}, "notes_on_the_results": {"notes": ["By Löwdin's projections, Sn's valence shell holds 1.30 s and 2.60 p electrons, of which the p orbital along the axis of Vzz holds 0.80 electrons, and the two across it 0.90 each on average. These counts move charge from anions to cations, so they compare only between sites with like neighbours, and to about 0.03 electron. In our tests an imbalance of under 0.2 electron followed the gradient poorly. In a few test crystals an s electron was worth about +3.6 mm/s of shift, and a p electron −0.4."]}, "run_times": {"this_property": ["r²SCAN single point with electric field gradients, 2 runs (8 atoms): 10 s (1,323 k-points) and 16 s (2,700 k-points) on 16 vCPUs (AMD EPYC).", "r²SCAN single point (8 atoms, 578 k-points): 19 s on 4 vCPUs (AMD EPYC).", "Together these used 8.2 vCPU-minutes."]}}